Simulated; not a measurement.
{"formula": "Ca2MgRh3", "space_group": "P6_3/mmc", "property": "optical response and colour of a metal", "method": {"name": "r²SCAN", "program": "dft", "known_error": "In our tests on 21 metals, its reflectance near 633 nm missed the measured one by 4 percentage points in the median, but by 19 to 28 in copper, TiN and AuAl₂, and in an earlier test by 38 in VN."}, "notes": ["The spectrum is that of independent particles, without local fields or spin–orbit coupling. The free electrons' damping isn't calculated, but taken as 0.1 eV. The transitions between bands are smeared by 0.1 eV, and their lifetimes, which would smooth peaks and dips, are left out.", "A reflectance is a flat surface's at normal incidence, and the colour is that of its mirror reflection in daylight. They and ε are means over polarisations. The film is free-standing and has that mean ε, and the sunlight is AM1.5G. The sphere is far smaller than the wavelength, and a value for a range is a mean over photon energy.", "The lowest plasmon is taken as the first energy at which ε₁ rises through zero with an ε₂ under 2, or under 5 if that zero is sharp. The strongest peak of energy loss can lie far higher."], "structure": {"cell": {"a": 5.521, "c": 8.409}, "sites": [["Ca", "4f", "1/3", "2/3", 0.0684], ["Mg", "2a", 0, 0, 0], ["Rh", "6h", 0.8273, 0.6546, 0.25]], "relaxed_in": "r²SCAN", "starting_structure": "a guess, made by putting other elements into another crystal's structure, and relaxing or resizing it with learned potentials"}, "values": {"unscreened_plasma_energy_of_free_electrons_eV": 3.67, "least_unscreened_plasma_energy_over_polarisations_eV": 1.65, "polarisation_of_plasmon_and_onset": "across c", "lowest_plasmon_eV": 7.85, "interband_onset_eV": null, "reflectance_percent": {"450 nm": 53, "550 nm": 61, "633 nm": 62, "650 nm": 62}, "permittivity_at_633_nm": {"ε1": 0.46, "ε2": 19}, "interband_ε2": {"0.5 eV": 46, "0.75 eV": 45, "1 eV": 42, "1.25 eV": 21, "1.5 eV": 20, "2 eV": 19, "3 eV": 13, "5 eV": 4.8}, "colour_CIELAB": {"L*": 82, "a*": -2, "b*": 6, "C*": 7}, "sunlight_absorbed_by_an_opaque_piece_percent": 38, "daylight_through_a_10_nm_film_percent": 23, "width_of_hyperbolic_range_eV": 0.0, "absorption_of_a_small_sphere_in_water_um2_per_um3": {"400 to 700 nm": 18, "700 to 1350 nm": 3.5}, "mean_interband_ε2_from_800_to_2500_nm": 34}, "ground_state": {"method": "r²SCAN", "program": "dft", "energy_above_hull_meV_per_atom": 5, "magnetic_order": "none"}, "notes_on_the_results": {"notes": ["The free electrons' plasma energy is 3.67 eV (4.3 across c and 1.6 along c). The plasmon is given for light polarised across c, where the crystal conducts best. With the transitions between bands, the lowest plasmon lies at 7.85 eV, where that polarisation's ε₁ rises through zero and ε₂, with the free electrons' part, is 1.7. By axis, the lowest plasmons are: 7.85 eV across c and none under 8 eV (a zero at 0.33 eV is too damped) along c.", "For light polarised across c, the ε₂ of the transitions between bands is already over 1 at 0.3 eV, the lowest energy that is looked at, so no onset is given. A clear window, in which it stays under 1 just above the plasmon, is looked for only where the plasmon lies under 5 eV.", "At 633 nm, by axis, ε is −10 + 15i across c and 22 + 26i along c. Depending on the polarisation, it reflects 66% across c and 54% along c, a contrast of 12 points.", "The absorption of a small sphere of it in water has no strong, clear peak between 0.5 and 5 eV, but rises to 109 μm² per μm³ by 5 eV. The sphere's plasmon needs ε₁ near −3.5 and a small ε₂.", "From 0.33 eV to 2.31 eV, ε₁ is negative for one polarisation and positive for another, and that is the widest of several such stretches. But to count as hyperbolic it has to be larger in size than ε₂ in both, and no such range is 0.05 eV wide. Within that stretch it comes nearest at 1.24 eV, where ε is −25 + 30i across c and 18 + 7.5i along c."]}, "run_times": {"this_property": ["r²SCAN single point with independent-particle optics (12 atoms, 320 k-points, 197 bands, k·p interpolation between the k-points): 2.2 min on 4 vCPUs (AMD EPYC)."]}}